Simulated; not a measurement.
{"series": "S in place of As at the dislocations of GaAs", "what_changes": "the dislocation", "about": "These values are gathered from the members' own records, and the series may have further members that aren't given here. A pair of members is compared in the methods that have both. The methods disagree on it if two put it in opposite orders, each by more than any stated margin, and it's otherwise too close to tell if one is within that margin. Signs are counted likewise. A percentage is null where the mean size is within the margin. Agreement between methods doesn't show that they're right.", "quantities": [{"quantity": "the binding energy at the best place found, with the Fermi level at mid-gap unless a note says otherwise, in eV (positive for attraction)", "methods_and_checks": ["Plane-wave PAW DFT, on periodic arrays of dislocations 1 to 4 nm apart. r²SCAN relaxed the structures, and the other methods are single points. This kind of calculation missed its small check against measurements. In Si, r²SCAN binds neutral O 44% and neutral B 90% more strongly than measured, and neutral Au 53% more weakly, though measurements average over sites. A weaker check of sites, mostly against images of nitride alloys, passed with 9 of 10: in eight cases in GaN, AlN and diamond (four from one experiment) r²SCAN puts the solute on the observed side of the core, as its size alone would, and in GaN it picks the dislocation that gathers more Al, but not the one that gathers more Mg. Binding energies in other hosts, and the charge levels, are unchecked."], "members": [{"member": "30° Shockley partial (As core)", "note": "Its charge is −1 at the core and +1 in the perfect crystal. Its record lists doubts.", "r²SCAN": 0.91, "HSE06": 0.81, "dielectric-dependent r²SCAN hybrid": 0.95}, {"member": "30° Shockley partial (Ga core)", "note": "Its charge is +1 at the core and +1 in the perfect crystal. Its record lists doubts.", "r²SCAN": 0.45, "HSE06": 0.47, "dielectric-dependent r²SCAN hybrid": 0.46}, {"member": "90° Shockley partial (As core; double period)", "note": "Its charge is −1 at the core and +1 in the perfect crystal. Its record lists doubts.", "r²SCAN": 0.93, "HSE06": 0.84, "dielectric-dependent r²SCAN hybrid": 0.97}, {"member": "90° Shockley partial (Ga core; double period)", "note": "Its charge is +1 at the core and +1 in the perfect crystal. Its record lists doubts.", "r²SCAN": 0.6}, {"member": "Frank partial of vacancy type (As core)", "note": "Its charge is +1 at the core and +1 in the perfect crystal. Its Fermi level is 58% of the way up the gap. Its record lists doubts.", "r²SCAN": 0.98, "HSE06": 0.99, "dielectric-dependent r²SCAN hybrid": 1.03}, {"member": "Frank partial of vacancy type (Ga core)", "note": "Its charge is +1 at the core and +1 in the perfect crystal. Its record lists doubts.", "r²SCAN": 0.45, "HSE06": 0.45, "dielectric-dependent r²SCAN hybrid": 0.46}, {"member": "Lomer edge dislocation (As core)", "note": "Its charge is +1 at the core and +1 in the perfect crystal. Its Fermi level is 47% of the way up the gap. In r²SCAN the clean cell would itself take up charge at that Fermi level, so the neutral line isn't the true reference there. Its record lists other doubts.", "r²SCAN": 0.39, "HSE06": 0.39, "dielectric-dependent r²SCAN hybrid": 0.38}, {"member": "Lomer edge dislocation (Ga core)", "note": "Its charge is +1 at the core and +1 in the perfect crystal. Its Fermi level is 47% of the way up the gap. In r²SCAN the clean cell would itself take up charge at that Fermi level, so the neutral line isn't the true reference there. Its record lists other doubts.", "r²SCAN": 1.07, "HSE06": 1.1, "dielectric-dependent r²SCAN hybrid": 1.1}, {"member": "perfect screw dislocation (glide set)", "note": "Its charge is −1 at the core and +1 in the perfect crystal.", "r²SCAN": 0.7, "HSE06": 0.63, "dielectric-dependent r²SCAN hybrid": 0.75}, {"member": "perfect 60° dislocation (As core)", "note": "Its charge is +1 at the core and +1 in the perfect crystal. Its record lists doubts.", "r²SCAN": 0.58, "dielectric-dependent r²SCAN hybrid": 0.6}, {"member": "perfect 60° dislocation (Ga core)", "note": "Its charge is +1 at the core and +1 in the perfect crystal. Its record lists doubts.", "r²SCAN": 0.38, "HSE06": 0.38, "dielectric-dependent r²SCAN hybrid": 0.39}]}]}